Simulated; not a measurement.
{"title": "Further dissociation, on bare cubic TaN(100), distorted: first MoO₂Cl₂ dissociates at its bond to Cl; and in this step the fragment gives Cl to the face", "sort": "further dissociation", "process": "Steps of this sort occur in chemical vapour and atomic layer deposition. These molecules and this surface are one of many combinations that were calculated for comparison, and need not be a working process.", "equation": "MoO₂Cl* → MoO₂* + Cl*", "notation": "A star marks what is bound to the surface.", "surface": "bare cubic TaN(100), distorted, carrying the product of MoO₂Cl₂ → MoO₂Cl* + Cl*. Its Mo atom is bonded to one N and one Ta of the face's own", "molecules": ["MoO₂Cl₂, dichlorodioxomolybdenum"], "series": [{"series": "on several surfaces: first MoO₂Cl₂ dissociates at its bond to Cl; and in this step the fragment gives Cl to the face", "what_changes": "the surface", "here": "bare cubic TaN(100), distorted"}, {"series": "on bare cubic TaN(100), distorted: MoO₂Cl₂ loses one Cl after another, the first as it arrives from the gas", "what_changes": "the number of ligands already lost", "here": 1}], "method": {"slab": "The slab was cut from the bulk crystal, with 3 atomic layers. The lowest is held at the bulk's places. The best arrangements from annealing with the learned potential PET-MAD-S were at most 0.01 eV lower in DFT. The cell has r²SCAN+rVV10's own lattice constants. Real cubic TaN has vacancies. This perfect, thin slab distorts, which lifts one top N in four and lowers the energy by about 0.17 eV for each top Ta. That pattern is this cell's, not a measured one, and an adsorbate can change it. For this record DFT relaxed all but the 32 held atoms of the slab's 101 (MoTa₄₈N₄₈O₂Cl₂), in a periodic cell of 12.41 by 12.41 Å at 90° (1.54 nm²) that is 20 Å high.", "dft": "Plane-wave PAW DFT in our DFT code, with a cutoff of 540 eV (around which the plane waves fade out), a 3×3 mesh of k-points centred on Γ, Gaussian smearing of 0.2 eV and a dipole correction. Structures were converged on r²SCAN+rVV10's own forces, to 0.03 eV/Å unless a doubt says otherwise, by our optimiser, in which a learned potential only chooses the next point. Each energy is then a single point with a search for lower electronic states, magnetic ones included. The values in rev-vdW-DF2 and RPBE are such single points on r²SCAN+rVV10's structures, and not those methods' own minima or saddles. RPBE has no dispersion term, so can put a state that dispersion binds, as it does a large adsorbed molecule, far too high.", "search": "Paths were searched with the potential PET-MAD (PET-MAD-S 1.6, learned from r²SCAN without spin), with D3(BJ) added. From 3 choices of reacting atoms it relaxed 219 poses with the bonds half made, tried to climb from 33 of them to saddles, and drove the bonds from 20 other starts, and found 44 paths, repeats included. The choices were of these sorts: towards a Ta atom bonded to one Mo and five N; towards a Ta atom bonded to five N and one O. A second learned potential made 147 further searches for saddles. The path that is given began as the second potential's proposal. 4 of the lowest paths were then tried in DFT. The record gives one that runs downhill from the gas if there is one, and otherwise the lowest, preferring those without side reactions. Each saddle has a negative curvature in DFT, and was followed down on both sides. A lower path, or another reaction altogether, may exist.", "zero_point_terms": "They are harmonic, from the vibrations of 10 atoms at and around the reacting bonds, with all the others held. Each is for r²SCAN+rVV10's own states, and needn't suit a method whose value is between others.", "warnings": "The optimiser's points go through the program's interface for dynamics, which can warn of a trajectory's energy whenever the search jumps to an unrelated structure. A real change of electronic state at a given structure shows against its single point, and is then listed as a doubt."}, "known_errors": ["This sort of step hasn't been checked against measurements. Where 17 of our saddles' energies from the gas were set against experiments, mostly for small molecules on silicon and metals, r²SCAN+rVV10 was off by 0.38 eV on average (70% of their mean size), and too low in 16. On the same structures the error was 0.30 eV (55%) in rev-vdW-DF2, 0.28 eV (51%) in RPBE.", "In 97 random steps of this kind, searched with one potential, a second search with twice the tries found a path more than 0.1 eV lower, or one with no barrier, in 16, where barriers averaged 0.9 eV. Three slower ones hadn't ended, and neither search can find a mechanism that wasn't among its routes.", "On our structures, mostly of non-metals, VASP's single points repeated 133 of r²SCAN+rVV10's barriers to 0.008 eV on average (1% of their mean size), and 159 reaction energies to 0.012 eV (1%). A finer k-mesh moved such values by under 0.01 eV on average (under 1%), and by 0.17 eV at most.", "This face's energies depend on the slab's thickness. Molecules and reactions weren't tested so. ", "Energies are electronic ones, extrapolated to no smearing, with no zero-point, thermal or entropy terms and no spin–orbit coupling. They hold for this slab and coverage, and the slab's size wasn't varied for this case."], "doubts": ["Some of these results are doubtful; see the notes after them."], "reacting_bonds": {"site_and_mechanism": "towards a Ta atom bonded to five N and one O (as the search began, since a pair that it drew together doesn't meet on the path)", "bonds_to_break": ["Mo97–Cl101"], "pairs_that_the_search_drew_together": ["Cl101–Ta80"]}, "outcome": "One saddle was found on the path.", "values": [{"quantity": "barrier, for a later part of the step", "definition": "The energy of the saddle less that of the path's start.", "eV": {"r²SCAN+rVV10": 0.02, "rev-vdW-DF2": 0.02, "RPBE": 0.04}, "agreement": "The slab's 2 methods with dispersion span 0.00 eV.", "zero_point_term_to_add_eV": {"r²SCAN+rVV10": 0.0}}, {"quantity": "reverse barrier, for a part of the step", "definition": "The energy of the saddle less that of the path's end.", "eV": {"r²SCAN+rVV10": 0.34, "rev-vdW-DF2": 0.22, "RPBE": 0.29}, "agreement": "The slab's 2 methods with dispersion span 0.12 eV, or 35% of r²SCAN+rVV10's value.", "zero_point_term_to_add_eV": {"r²SCAN+rVV10": 0.0}}, {"quantity": "reaction energy", "definition": "The energy of the path's end less that of the surface before the step. It's negative where the step releases energy. The product is the minimum in which this path ends, and may not be the lowest.", "eV": {"r²SCAN+rVV10": -1.0, "rev-vdW-DF2": -0.4, "RPBE": -0.79}, "agreement": "The slab's 2 methods with dispersion agree on the sign, and span 0.60 eV, or 60% of r²SCAN+rVV10's value. RPBE, without dispersion, has the same sign as r²SCAN+rVV10.", "zero_point_term_to_add_eV": {"r²SCAN+rVV10": 0.02}}], "notes": ["A separate search over sites and conformers found no product of this equation alone that lies more than 0.05 eV below this path's.", "No rate is given, since the barrier or the vibrations that were calculated don't support one.", "rev-vdW-DF2's values are less sure, since the program warned of the surface before the step, the path's start and the saddle (density in vacuum).", "In rev-vdW-DF2 the atoms' moments differ much from r²SCAN+rVV10's in the surface before the step, the path's start, the saddle and the path's end.", "RPBE's values are less sure, since the program warned of the surface before the step, the path's start, the saddle and the path's end (density in vacuum, unconfirmed state).", "In RPBE the atoms' moments differ much from r²SCAN+rVV10's in the surface before the step."], "states": {"about": "All of these are r²SCAN+rVV10's, unless a key names another method. An atom's number is its place in the cell, and a bonded neighbour is any atom within about 1.3 times the sum of the covalent radii, which at a saddle can be a mere contact. Energies count from the surface before the step, with any arriving gas far away. An imaginary wavenumber is from DFT's curvature along a direction that the optimiser's model gave, so its size is a lower limit. Atoms' moments are Hirshfeld's. A d band's centre is taken from 10 eV below the Fermi level to 5 eV above. The dipole is the whole cell's, and is positive where its positive end is on top.", "in_order": [{"state": "the surface before the step", "is": "a minimum", "energy_eV": 0.0, "lengths_Å": {"Mo97–Cl101": 2.27, "Cl101–Ta80": 4.68}, "bonded_neighbours_Å": {"Ta80": "O98 1.88, N91 2.18, N92 2.20, N95 2.23, N96 2.37, N64 2.38", "Mo97": "O99 1.93, O98 1.95, N95 2.26, Cl101 2.27", "Cl101": "Mo97 2.27"}, "bader_charges_e": {"Ta80": 2.28, "Mo97": 1.41, "Cl101": -0.55}, "moments_muB": {"cell": -0.21, "Ta80": 0.0, "Mo97": 0.41, "Cl101": 0.05}, "work_function_eV": 4.58, "d_band_centres_from_the_fermi_level_eV": {"Ta80": -0.19, "Mo97": -0.45}, "cell's_moment_by_method_muB": {"r²SCAN+rVV10": 0.2, "rev-vdW-DF2": 0.0, "RPBE": 0.3}, "dipole_e_Å": -0.71}, {"state": "the path's start", "is": "a minimum", "energy_eV": -0.68, "lengths_Å": {"Mo97–Cl101": 3.16, "Cl101–Ta80": 4.09}, "bonded_neighbours_Å": {"Ta80": "O98 1.87, N91 2.14, N95 2.20, N92 2.27, N96 2.34, N64 2.46", "Mo97": "O98 2.02, O99 2.03, N95 2.09", "Cl101": "Ta79 2.40"}, "bader_charges_e": {"Ta80": 2.33, "Mo97": 0.87, "Cl101": -0.66}, "moments_muB": {"cell": -1.11, "Ta80": 0.0, "Mo97": -0.02, "Cl101": 0.0}, "work_function_eV": 4.27, "dipole_e_Å": -0.5, "other_bonds_since_the_reactants": "Ta71–Cl100 and Ta79–Cl101 formed, and Ta4–N63, Ta34–N93, Ta41–N88 and Ta75–Cl100 parted"}, {"state": "the saddle", "is": "a saddle", "energy_eV": -0.66, "lengths_Å": {"Mo97–Cl101": 3.5, "Cl101–Ta80": 4.03}, "imaginary_wavenumber_per_cm": 46, "bonded_neighbours_Å": {"Ta80": "O98 1.88, N91 2.13, N95 2.20, N92 2.27, N96 2.33, N64 2.46", "Mo97": "O98 2.01, O99 2.04, N95 2.09", "Cl101": "Ta79 2.43"}, "bader_charges_e": {"Ta80": 2.32, "Mo97": 0.83, "Cl101": -0.67}, "moments_muB": {"cell": -1.14, "Ta80": 0.0, "Mo97": -0.02, "Cl101": 0.0}, "work_function_eV": 4.2, "dipole_e_Å": -0.46, "other_bonds_since_the_reactants": "Ta71–Cl100 and Ta79–Cl101 formed, and Ta4–N63, Ta34–N93, Ta41–N88 and Ta75–Cl100 parted"}, {"state": "the path's end", "is": "a minimum", "energy_eV": -1.0, "lengths_Å": {"Mo97–Cl101": 3.95, "Cl101–Ta80": 4.15}, "bonded_neighbours_Å": {"Ta80": "O98 1.86, N91 2.05, N95 2.16, N92 2.24, N96 2.31, N64 2.59", "Mo97": "O99 2.01, O98 2.03, N95 2.08", "Cl101": "Ta75 2.49, Ta79 2.73"}, "bader_charges_e": {"Ta80": 2.4, "Mo97": 0.78, "Cl101": -0.68}, "moments_muB": {"cell": -1.15, "Ta80": 0.0, "Mo97": -0.02, "Cl101": 0.0}, "work_function_eV": 4.05, "dipole_e_Å": -0.34, "other_bonds_since_the_reactants": "Ta71–Cl100, Ta75–Cl101 and Ta79–Cl101 formed, and Ta4–N63, Ta16–N59, Ta34–N93, Ta41–N88, Ta75–N90, Ta75–N91 and Ta75–Cl100 parted"}]}, "structures": {"about": "Positions in Å of the reacting groups and the atoms that hold them, with the vacuum along +z. The slab is periodic in its plane, so two bonded atoms may be printed a cell apart. The minima and saddles are r²SCAN+rVV10's.", "the path's start": "N64 1.61 1.45 8.27; Ta75 -1.65 -1.64 10.29; Ta79 1.73 -1.58 10.91; Ta80 1.56 1.45 10.73; N91 -0.05 0.08 10.40; N92 0.04 3.09 10.36; N95 3.15 -0.01 10.28; N96 3.14 3.15 10.44; Mo97 3.21 0.17 12.35; O98 1.74 1.54 12.59; O99 4.66 -1.22 12.67; Cl101 0.85 -1.79 13.13", "the saddle": "N64 1.61 1.45 8.27; Ta75 -1.65 -1.64 10.33; Ta79 1.69 -1.59 10.91; Ta80 1.57 1.46 10.73; N91 -0.05 0.11 10.36; N92 0.04 3.10 10.36; N95 3.14 -0.02 10.28; N96 3.14 3.15 10.43; Mo97 3.20 0.19 12.36; O98 1.74 1.55 12.60; O99 4.64 -1.22 12.68; Cl101 0.30 -1.69 12.90", "the path's end": "N64 1.54 1.43 8.19; Ta75 -1.90 -1.60 10.83; Ta79 1.51 -1.60 10.86; Ta80 1.57 1.51 10.78; N91 0.01 0.23 10.40; N92 0.08 3.13 10.38; N95 3.05 0.02 10.28; N96 3.15 3.15 10.40; Mo97 3.18 0.09 12.36; O98 1.76 1.52 12.64; O99 4.57 -1.32 12.65; Cl101 -0.40 -1.53 12.82"}, "notes_on_the_results": {"doubts": ["The prepared surface is metastable. In r²SCAN+rVV10 the step before also gave a product 0.47 eV lower, in which a further proton or ligand had moved.", "At the path's start Mo97–Cl101 parted already. No saddle was located for that, and one may lie higher.", "By the path's start, Ta71–Cl100 formed, and Ta34–N93 and Ta41–N88 parted too. The equation doesn't show that, and the energies include it.", "At the saddle none of the step's own bonds is clearly forming or breaking: each is either well beyond a bond's length or little changed by the unstable mode, in which Cl101 moves most. So it's either a very loose saddle or that of another motion on the way, such as a group's turning. Values that rest on it are this path's, and a better path may lie lower.", "The barrier counts from the path's start, in which a bond has already changed, and which lies 0.68 eV below the surface from which the reaction energy counts.", "The program warned of the electronic state or energy of the surface before the step (density in vacuum).", "The program warned of the electronic state or energy of the path's start (density in vacuum, unconfirmed state).", "The program warned of the electronic state or energy of the saddle (unconfirmed state).", "The program warned of the electronic state or energy of the path's end (changed order, changed spin, unconfirmed state)."]}, "run_times": ["search for the lowest product with the learned potential PET-MAD and D3(BJ), 2 runs (101 atoms): 447 to 512 s each on 16 vCPUs (AMD EPYC).", "first guesses at the step's saddles with the learned potential PET-MAD and D3(BJ), 2 runs (101 atoms): 288 to 313 s each on 16 vCPUs (AMD EPYC, Intel Xeon).", "relaxations with a learned potential, and not DFT, 2 runs (101 atoms): 11 to 57 s each on one shared H100.", "checks of the proposed structures with the learned potential PET-MAD and D3(BJ), 3 runs (101 atoms): 30 to 144 s each on 8 vCPUs (AMD EPYC, Intel Xeon).", "r²SCAN+rVV10 relaxation in our DFT code, with the learned potential PET-MAD choosing the steps (96 atoms): 1,694 s on 16 vCPUs (Intel Xeon).", "r²SCAN+rVV10 single point in our DFT code, with a search for lower electronic states (96 atoms): 7,808 s on 16 vCPUs (AMD EPYC).", "r²SCAN+rVV10 relaxation of a molecule in our DFT code, with the learned potential PET-MAD choosing the steps (5 atoms): 17 s on 8 vCPUs (AMD EPYC).", "r²SCAN+rVV10 single point of a molecule in our DFT code, with a search for lower electronic states (5 atoms): 25 s on 8 vCPUs (AMD EPYC).", "r²SCAN+rVV10 relaxation in our DFT code, with the learned potential PET-MAD choosing the steps, 9 runs (101 atoms): 1,564 to 10,308 s each on 32 vCPUs (AMD EPYC, AMD EPYC 9755, Intel Xeon).", "r²SCAN+rVV10 single point in our DFT code, with a search for lower electronic states, 12 runs (101 atoms): 1,940 to 6,765 s each on 32 vCPUs (AMD EPYC, AMD EPYC 9755, Intel Xeon).", "search for the step's paths with the learned potential PET-MAD and D3(BJ) (101 atoms): 1,946 s on 16 vCPUs (Intel Xeon).", "searches for saddles and their ends with a learned potential, and not DFT, 3 runs (101 atoms): 13 to 155 s each on one shared H100.", "turning groups about their bonds, with no energies: 2 s on 4 vCPUs (AMD EPYC).", "r²SCAN+rVV10 search for saddles and their ends in our DFT code, with the learned potential PET-MAD choosing the steps (101 atoms): 44,810 s on 32 vCPUs (Intel Xeon).", "rev-vdW-DF2 single point in our DFT code, with a search for lower electronic states (101 atoms): 480 s on 32 vCPUs (AMD EPYC).", "RPBE single point in our DFT code, with a search for lower electronic states (101 atoms): 2,183 s on 32 vCPUs (Intel Xeon).", "rev-vdW-DF2 single points on 3 structures in our DFT code, with a search for lower electronic states (101 atoms): 1,927 s on 32 vCPUs (AMD EPYC).", "RPBE single points on 3 structures in our DFT code, with a search for lower electronic states (101 atoms): 2,987 s on 32 vCPUs (AMD EPYC).", "r²SCAN+rVV10 force constants by finite differences in our DFT code, 4 runs (101 atoms): 4,927 to 15,012 s each on 32 vCPUs (AMD EPYC, Intel Xeon)."]}